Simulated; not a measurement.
{"formula": "Li2PdO2", "space_group": "Immm", "property": "refractive index and optical absorption", "method": {"name": "r²SCAN by independent particles, moved to HSE06's gap, without excitons, local fields, phonons or spin–orbit coupling", "program": "dft", "known_error": "In our tests on 54 crystals with direct gaps over 1.2 eV, it missed the refractive index measured below the gap by 3% on average, while Abbe numbers were about a quarter too high, and absorption near the edge was often only half the measured."}, "notes": ["If this gap lies between the filled and the empty d levels of Pd, excitations within that shell can absorb light far below it.", "The onsets share the error of HSE06's gap. We have no test on such crystals, and in our tests on nine compounds of Pd, Pt or Ir without moments, none an oxide, fluoride or chloride, HSE06 missed the measured gap by 0.3 eV on average, either way.", "Coordinates of k are in the reciprocal axes of the conventional cell.", "The remaining notes are on the crystal's structure and ground state.", "In our tests on compounds of Rh, Ir, Pd, Pt or Au with oxygen or a halogen, the gap in r²SCAN was typically 30 to 50% narrower than HSE06's, which may itself be too wide."], "values": {"refractive_index_at_long_wavelengths": 2.12, "electronic_permittivity": 4.5, "refractive_index_at_589_nm": 2.2, "refractive_index_at_589_nm_by_polarisation": {"along a": 2.3, "along b": 2.03, "along c": 2.26}, "birefringence_at_long_wavelengths": 0.249, "birefringence_at_589_nm": 0.274, "abbe_number": 18, "onset_of_direct_absorption_at_1_per_μm_eV": 3.73, "onset_above_band_gap_eV": 0.53, "onset_of_direct_absorption_at_10_per_μm_eV": 3.81, "direct_absorption_at_589_nm_per_μm": 0, "efficiency_of_an_ideal_solar_cell_0.5_μm_thick_by_direct_absorption_percent": 0.4}, "structure": {"cell": {"a": 2.991, "b": 3.743, "c": 9.203}, "sites": [["Li", "4i", 0, 0, 0.2992], ["Pd", "2a", 0, 0, 0], ["O", "4j", 0.5, 0, 0.1509]], "relaxed_in": "r²SCAN", "starting_structure": "a measured one from the Crystallography Open Database"}, "ground_state": {"method": "r²SCAN", "program": "dft", "energy_above_hull_meV_per_atom": 0, "magnetic_order": "none"}, "notes_on_the_results": {"notes": ["Every transition is moved up by 1.57 eV, which makes the least direct gap 3.73 eV, as in HSE06. The band gap in HSE06 is 3.20 eV, and without phonons nothing is absorbed between the two.", "The transition across r²SCAN's least direct gap, at a point near k = (0.3, 0, 1), is weak: its Kane energy 2|p|²/m is 0.44 eV, as a mean over polarisations (0.00 along a, 0.00 along b and 1.3 along c). The first transition at that point whose mean Kane energy is 1 eV or more lies 1.95 eV higher. But absorption is strong just above that gap, so the transition across the least direct gap doesn't describe the edge.", "The polarisations' onsets lie close together: their spread, from where one reaches 1 per μm to where all do, is 0.04 eV.", "Up to 11 eV, the mean ε₂, smoothed, has peaks of 3.0 at 4.1 eV, 13 at 6.3 eV and 2.1 at 9.0 eV.", "Sunlight (AM1.5G) offers 1.1 mA/cm² above the band gap of 3.20 eV, of which a film 500 nm thick on a mirror, with no reflection at its front, absorbs 0.1 by direct transitions. With only the radiative loss of a perfect absorber with that gap, a film's efficiency would be 0.4%. With so indirect a gap a real film also absorbs with a phonon's help, as silicon does, and could be far more efficient."]}, "run_times": {"this_property": ["HSE06 single point with band energies (5 atoms, 243 k-points, bands at 9 k-points): 8 s on 16 vCPUs (AMD EPYC).", "r²SCAN single point with independent-particle optics, 2 runs (5 atoms, 320 k-points): 3 s (1 k-point for the optics, 13 empty bands) and 13 s (19 empty bands) on 4 vCPUs (AMD EPYC).", "Together these used 3.2 vCPU-minutes."]}}